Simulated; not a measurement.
{"formula": "MoTe2", "space_group": "P6_3/mmc", "property": "a dopant's or impurity's charge states, levels and formation energy", "of": {"defect": "Br on Te's site"}, "series": ["Guests on Te's site in MoTe2 (P6_3/mmc)", "Br on Te's site in different crystals"], "results": {"r²SCAN+rVV10": {"method": {"name": "r²SCAN+rVV10 supercell at one k-point, searched from several starting structures in PBEsol, corrected for its size, and set against HSE06's band edges, with the energies of the states that are stable or nearly so from a larger supercell of 114 atoms at four k-points", "program": "VASP 6.6.1 for the supercells and the alignment of the band edges, and our DFT code for the host's permittivities, gap in HSE06 and competing phases, with our own scripts for the search, the relaxations and the size correction", "known_error": "As it's run here, 16 levels of single donors were 0.12 eV from measured ones on average, or 39% of their mean depth. It gave no value for 4 more, which may be the harder ones. The tests of the method as it's run here weren't blind: the calculation, and our rules for which values count, were refined after results on those cases had been seen, though nothing was fitted to them. With earlier builds and no larger supercell, a blind test missed our pass mark on 20 donors, whose depths were 0.15 eV from measured ones on average (75% of the mean depth). Formation energies were checked only for 8 interstitial 3d metals in Si, and were 0.43 eV (16%) from measured ones on average, and mostly too low.", "formation_energies": "They are VASP's, all lowered by 0.01 eV, which is our DFT code's difference from it on single points at a charge of +1, each with its own elements. That is because VASP's PAW files here are lighter."}, "values": {"host_band_gap_in_HSE06_eV": 1.19, "stable_charges": [1, 0], "transition_levels": [{"charges": "+1/0", "above_valence_band_eV": 1.03, "below_conduction_band_eV": 0.16}], "formation_energy_with_fermi_level_at_valence_band_top_eV": {"+1": 0.37, "0": 1.4, "-1": 2.62}, "formation_energy_with_fermi_level_in_mid_gap_eV": 0.96, "growth_for_these_energies": {"favours_the_defect": "most", "chemical_potentials_from_elements_at_0_K_eV": {"Br": -1.08, "Te": -0.35}, "in_equilibrium_with": ["Br₂ gas at 1000 K and 1 bar", "solid Mo₃Te₄ from the Materials Project"]}, "unpaired_electrons": {"+1": 0, "0": 1}}, "bader_charges": {"method": "Bader's partition of r²SCAN+rVV10's density in our DFT code, on VASP's structures and spins, in units of e. They are usually much smaller than formal charges.", "by_the_cell's_charge": {"+1": {"guest": -0.48, "atom_that_it_replaces": -0.34, "nearest_neighbours": [{"element": "Mo", "count": 3, "mean_charge": 0.75, "in_the_perfect_crystal": 0.68}]}, "0": {"guest": -0.52, "atom_that_it_replaces": -0.34, "nearest_neighbours": [{"element": "Mo", "count": 3, "mean_charge": 0.74, "in_the_perfect_crystal": 0.68}]}}}, "second_code": {"method": "Our DFT code repeated the stable states in r²SCAN+rVV10 as single points on VASP's structures and spins, with its own PAW files and its own energies of the elements. It then searched each for a lower electronic state, with the spin free and the atoms held. The structures, the band edges, any change in a larger supercell and any hydrogen-like estimate are taken from the first calculation, so those aren't checked.", "levels_above_valence_band": {"(+1/0)": {"VASP_eV": 1.03, "dft_eV": 1.03, "difference_as_percent_of_the_gap": -0.2}}, "formation_energy_from_the_elements_in_mid_gap": {"VASP_eV": 0.25, "dft_eV": 0.24, "difference_as_percent": -5.6}, "search_by_charge": {"+1": "It found no state more than 0.05 eV lower.", "0": "It found no state more than 0.05 eV lower."}}, "g0w0": {"method": "Our DFT code ran G₀W₀ from r²SCAN, without spin–orbit coupling, on the host's own cell, with a k-mesh of 5×5×2, and on the defect's closed shells, with the supercell's 54 sites and one k-point. A closed shell's quasiparticle gives the level with the atoms held, and our own code corrects that for the cell's size, taking its charge as a point. It also adds the change that treating the layers as dielectric slabs makes to r²SCAN+rVV10's level in that cell. VASP's energy of the relaxation that follows is added where an electron leaves, and subtracted where one arrives. A level that takes several electrons at once is the mean of its steps. These levels weren't converged in the cell's size or checked against measurements, and a d or f level can depend strongly on the functional from which G₀W₀ starts.", "host's_gap_eV": 1.09, "levels": {"(+1/0)": {"r²SCAN+rVV10's_level_as_percent_of_HSE06's_gap": 87, "G₀W₀'s_level_above_its_valence_band_eV": 0.93, "as_percent_of_its_gap": 85, "steps": [{"from_charge": 1, "to_charge": 0, "G₀W₀'s_level_with_the_atoms_held_eV": 1.05, "r²SCAN+rVV10's_relaxation_energy_eV": 0.13, "change_in_a_larger_supercell_eV": 0.01}]}}}}, "HSE06": {"method": {"name": "HSE06 supercell at one k-point, with the atoms relaxed from where r²SCAN+rVV10 left them after a search in PBEsol, and corrected for its size, with r²SCAN+rVV10's changes of energy in a larger supercell of 114 atoms at four k-points", "program": "Our DFT code, after the semilocal runs in VASP 6.6.1, with our own scripts for the search, the relaxations and the size correction", "known_error": "As it's run here, 19 levels of single donors were 0.10 eV from measured ones on average, or 32% of their mean depth. It gave no value for 1 more, which may be the harder ones. The tests of the method as it's run here weren't blind: the calculation, and our rules for which values count, were refined after results on those cases had been seen, though nothing was fitted to them. With an earlier build of VASP, no larger supercell and the atoms held, a blind test missed our pass mark on 20 donors, whose depths were 0.13 eV from measured ones on average (59% of the mean depth)."}, "values": {"host_band_gap_eV": 1.21, "stable_charges": [1, 0, -1], "transition_levels": [{"charges": "+1/0", "above_valence_band_eV": 0.82, "below_conduction_band_eV": 0.39}, {"charges": "0/-1", "above_valence_band_eV": 1.01, "below_conduction_band_eV": 0.2}]}}, "DD-RSH-CAM": {"method": {"name": "DD-RSH-CAM supercell at one k-point, with the atoms relaxed from where r²SCAN+rVV10 left them after a search in PBEsol, and corrected for its size, with r²SCAN+rVV10's changes of energy in a larger supercell of 114 atoms at four k-points", "program": "Our DFT code, after the semilocal runs in VASP 6.6.1, with our own scripts for the search, the relaxations and the size correction", "known_error": "As it's run here, 20 levels of single donors were 0.15 eV from measured ones on average, or 50% of their mean depth, and mostly too deep. The tests of the method as it's run here weren't blind: the calculation, and our rules for which values count, were refined after results on those cases had been seen, though nothing was fitted to them. With an earlier build of VASP, no larger supercell and the atoms held, a blind test missed our pass mark on 17 donors, whose depths were 0.19 eV from measured ones on average (79% of the mean depth)."}, "values": {"host_band_gap_eV": 1.14, "stable_charges": [1, 0, -1], "transition_levels": [{"charges": "+1/0", "above_valence_band_eV": 0.75, "below_conduction_band_eV": 0.39}, {"charges": "0/-1", "above_valence_band_eV": 0.94, "below_conduction_band_eV": 0.2}]}}}, "formation_energy_from_the_elements_in_mid_gap": {"about": "The guest comes from its element at 0 K, and any atom that it replaces returns to its own, so no compound limits their chemical potentials. The Fermi level is in the middle of HSE06's gap, and each method has its own lowest charge there. The elements have r²SCAN's structures and magnetic orders in each method, but for weak moments and moves worth under 0.05 eV, and any change that r²SCAN found in a larger supercell is added in each. Unless it's noted otherwise, the r²SCAN and rev-vdW-DF2 values are VASP's, shifted by our DFT code's difference from it on single points in r²SCAN. The HSE06 value comes from the same code and supercells as its levels, with no dispersion forces. The rev-vdW-DF2 value comes from single points in VASP on r²SCAN's structures and spins, at each charge within 0.5 eV of the lowest in r²SCAN. HSE06's and rev-vdW-DF2's formation energies haven't been checked against measurements.", "r²SCAN+rVV10": {"program": "VASP, shifted towards our DFT code", "charge": 1, "energy_eV": 0.24}, "HSE06": {"program": "our DFT code", "charge": 1, "energy_eV": 0.47, "by_charge_with_fermi_level_at_valence_band_top_eV": {"+1": -0.13, "0": 0.69, "−1": 1.69}}, "rev-vdW-DF2": {"program": "VASP, shifted towards our DFT code", "charge": 1, "energy_eV": 0.31}, "agreement": {"on_the_sign": "they agree", "spread_eV": 0.23, "spread_as_percent_of_the_mean_size": 68}}, "explaining_quantities": {"about": "These are for the first supercell, and the charges that came out stable, except those whose energy is only an estimate. Each functional relaxes from the last one's structure, and stops once it's predicted to gain under 8 meV more (16 in r²SCAN, after its first step), so distances may be a few hundredths of an Å off its own minimum, or still the last one's. One k-point can split bonds that should be equal, by as much as 6% for a soft centre in a narrow gap, and so a splitting of that size doesn't show a real distortion. A guest's move off its site may be false too. Orbitals are Kohn–Sham ones at the supercell's one k-point, which misses the band edges, and count from that functional's own valence-band top with no correction for the cell's charge, so they aren't transition levels. The nearest atoms needn't all be bonded.", "host_band_edges_on_r²SCAN+rVV10's_structure_with_the_mean_potentials_aligned": {"r²SCAN+rVV10": {"valence_band_top_eV": 0.0, "conduction_band_bottom_eV": 0.86}, "HSE06": {"valence_band_top_eV": -0.25, "conduction_band_bottom_eV": 0.94}}, "host_static_permittivity_in_r²SCAN_principal_values": [8.9, 20.4, 20.4], "r²SCAN+rVV10": {"moments_and_shares": "within VASP's atomic spheres", "nearest_atoms_of_the_replaced_atom_Å": {"Mo": [2.71, 2.72, 2.72]}, "by_charge": {"+1": {"no_atom_moved_in_this_functional": true, "nearest_atoms_Å": {"Mo": [2.58, 2.59, 2.59]}, "guest_off_its_site_Å": 0.19, "largest_move_of_a_host_atom_Å": 0.04, "the_cell's_moment_μB": 0, "highest_filled_orbital": {"eV": -0.19, "percent_on_the_guest": 0}, "lowest_empty_orbital": {"eV": 0.88, "percent_on_the_guest": 2}}, "0": {"nearest_atoms_Å": {"Mo": [2.61, 2.65, 2.66]}, "guest_off_its_site_Å": 0.17, "largest_move_of_a_host_atom_Å": 0.11, "the_cell's_moment_μB": 1, "moment_on_the_guest_μB": 0.02, "highest_filled_orbital": {"eV": 0.67, "percent_on_the_guest": 3}, "lowest_empty_orbital": {"eV": 1.03, "percent_on_the_guest": 2}}}}, "HSE06": {"moments_and_shares": "Hirshfeld's and Voronoi's, in our DFT code", "nearest_atoms_of_the_replaced_atom_Å": {"Mo": [2.7, 2.71, 2.71]}, "by_charge": {"+1": {"no_atom_moved_in_this_functional": true, "nearest_atoms_Å": {"Mo": [2.57, 2.57, 2.57]}, "guest_off_its_site_Å": 0.19, "largest_move_of_a_host_atom_Å": 0.04, "the_cell's_moment_μB": 0, "highest_filled_orbital": {"eV": -0.2, "percent_on_the_guest": 0}, "lowest_empty_orbital": {"eV": 1.21, "percent_on_the_guest": 2}}, "0": {"nearest_atoms_Å": {"Mo": [2.59, 2.64, 2.65]}, "guest_off_its_site_Å": 0.18, "largest_move_of_a_host_atom_Å": 0.13, "the_cell's_moment_μB": 1, "moment_on_the_guest_μB": 0.03, "highest_filled_orbital": {"eV": 0.32, "percent_on_the_guest": 4}, "lowest_empty_orbital": {"eV": 1.41, "percent_on_the_guest": 2}}, "-1": {"nearest_atoms_Å": {"Mo": [2.66, 2.66, 2.69]}, "guest_off_its_site_Å": 0.19, "largest_move_of_a_host_atom_Å": 0.15, "the_cell's_moment_μB": 2, "moment_on_the_guest_μB": 0.06, "highest_filled_orbital": {"eV": 0.64, "percent_on_the_guest": 3}, "lowest_empty_orbital": {"eV": 1.49, "percent_on_the_guest": 0}}}}, "DD-RSH-CAM": {"moments_and_shares": "Hirshfeld's and Voronoi's, in our DFT code", "nearest_atoms_of_the_replaced_atom_Å": {"Mo": [2.7, 2.71, 2.71]}, "by_charge": {"+1": {"no_atom_moved_in_this_functional": true, "nearest_atoms_Å": {"Mo": [2.57, 2.57, 2.57]}, "guest_off_its_site_Å": 0.19, "largest_move_of_a_host_atom_Å": 0.04, "the_cell's_moment_μB": 0, "highest_filled_orbital": {"eV": -0.18, "percent_on_the_guest": 0}, "lowest_empty_orbital": {"eV": 1.18, "percent_on_the_guest": 2}}, "0": {"nearest_atoms_Å": {"Mo": [2.59, 2.64, 2.64]}, "guest_off_its_site_Å": 0.18, "largest_move_of_a_host_atom_Å": 0.13, "the_cell's_moment_μB": 1, "moment_on_the_guest_μB": 0.02, "highest_filled_orbital": {"eV": 0.27, "percent_on_the_guest": 3}, "lowest_empty_orbital": {"eV": 1.35, "percent_on_the_guest": 2}}, "-1": {"nearest_atoms_Å": {"Mo": [2.65, 2.65, 2.68]}, "guest_off_its_site_Å": 0.2, "largest_move_of_a_host_atom_Å": 0.15, "the_cell's_moment_μB": 2, "moment_on_the_guest_μB": 0.05, "highest_filled_orbital": {"eV": 0.57, "percent_on_the_guest": 2}, "lowest_empty_orbital": {"eV": 1.44, "percent_on_the_guest": 1}}}}}, "structure": {"host": {"relaxed_in": "r²SCAN+rVV10", "relaxed_by": "our DFT code", "cell": {"a": 3.542, "c": 14.181}, "sites": [["Mo", "2c", "1/3", "2/3", 0.25], ["Te", "4f", "1/3", "2/3", 0.6235]], "starting_structure": "a measured one from the Crystallography Open Database"}, "defect_in_r²SCAN+rVV10": {"supercell_vectors_Å": [[10.627, 0.0, 0.0], [5.313, 9.203, 0.0], [0.0, 0.0, 14.181]], "the_16_nearest_atoms_from_the_guest_by_charge_Å": {"+1": [["Mo", -1.75, -1.01, 1.6], ["Mo", 1.76, -1.01, 1.6], ["Mo", 0.01, 2.03, 1.6], ["Te", 0.0, 0.0, 3.43], ["Te", -3.53, 0.0, -0.2], ["Te", -1.76, -3.06, -0.2], ["Te", 1.77, -3.05, -0.2], ["Te", -1.76, 3.06, -0.21], ["Te", 1.77, 3.06, -0.2], ["Te", 3.54, 0.0, -0.2], ["Te", -1.76, -1.01, -3.7], ["Te", 0.01, 2.04, -3.7], ["Te", 1.78, -1.01, -3.7], ["Mo", 0.01, -4.06, 1.6], ["Mo", -3.51, 2.05, 1.6], ["Mo", 3.54, 2.04, 1.61]], "0": [["Mo", -1.76, -1.02, 1.62], ["Mo", -0.05, 2.09, 1.63], ["Mo", 1.77, -1.13, 1.64], ["Te", 0.02, 0.0, 3.42], ["Te", 3.5, -0.02, -0.15], ["Te", 1.75, 3.06, -0.17], ["Te", -1.8, 3.05, -0.19], ["Te", -3.55, -0.02, -0.17], ["Te", -1.78, -3.07, -0.17], ["Te", 1.74, -3.11, -0.21], ["Te", 1.74, -1.03, -3.67], ["Te", -0.02, 2.03, -3.67], ["Te", -1.79, -1.03, -3.67], ["Mo", -3.55, 2.03, 1.62], ["Mo", 3.54, 2.07, 1.62], ["Mo", -0.01, -4.11, 1.62]]}}}, "notes": {"on all the methods": ["Charges from +1 to −1 were calculated, in a supercell of 54 atoms whose images lie 10.6 Å apart. There, at one mean-value k-point, away from Γ, VASP relaxed 48 defect structures with PBEsol, and then, with r²SCAN+rVV10, the best at each charge that the defect held. A relaxation stops, often at its first step in the second functional, once it is predicted to gain under 4 meV more in the first or 8 meV in the second (16 after its first step), and that gain is counted. One that runs out of steps may have up to 50 meV left. The size correction (after Kumagai and Oba) uses a static permittivity of 9 to 20 by axis. That correction takes the crystal as uniform, and served for the search's comparisons of sites, structures and spins in PBEsol and r²SCAN+rVV10, and for relaxation energies. For the formation energies and levels it was then replaced, in each functional and supercell, by a like correction for a Gaussian charge in a stack of dielectric slabs, one for each layer, with 0.5 Å of vacuum between them and the same overall permittivities. That includes a dipole across the nearest gap between layers, whose size was matched to the far atoms' potentials. None of the tests against measurements used the slabs. Of the structures in PBEsol, 36 began from random distortions, at charges of +1, 0 and −1, and two of these came to no usable end. Where PBEsol left other forms near the best there, the lowest few were relaxed in r²SCAN+rVV10 too. That stage found no clearly lower state that is counted.", "Each layer's mean position in its plane was held, since in a supercell one defect can make whole layers slide, as it couldn't in a large crystal.", "Only the nearest neighbours are listed, so longer bonds may be left out.", "Every value leaves out spin–orbit coupling, which in r²SCAN+rVV10 hardly changes the host's gap.", "The host was relaxed with its symmetry kept. On a coarser k-mesh that both codes took, VASP's gap with the supercell's PAW files differs from our DFT code's in HSE06 by −0.004 eV (−0.3%), and in DD-RSH-CAM by +0.008 eV (+0.7%).", "DD-RSH-CAM's share of exact exchange comes from the electronic permittivity in r²SCAN, and wasn't made self-consistent. Fitted to the screening in the random-phase approximation on r²SCAN's bands, its inverse range is 1.32 Å⁻¹.", "The search can still miss a lower structure. In 91 settled defects of a random sample, twelve further random starting structures at each charge that they held lowered the least energy at some Fermi level by over 0.1 eV in 11, in r²SCAN's first supercell. The median of those falls was 0.4 eV (17% of the gap), and the largest 1.9 eV. Counting unstable charges too, 27 of 424 states fell by over 0.1 eV. This record's values include no such further random structures.", "To scale any error here, 0.1 eV is 8.4% of this crystal's gap in HSE06. The tests and other runs of ours that the methods' notes cite mostly used earlier builds of the programs."], "on r²SCAN+rVV10": ["Aligned by the mean electrostatic potential, HSE06's valence-band top lies 0.25 eV below r²SCAN+rVV10's, and its conduction-band bottom 0.08 eV above r²SCAN+rVV10's, whose gap is 0.86 eV with the supercell's settings. Unless it is said below, a deep level stays put while those edges move, so its depth changes by that edge's shift.", "With r²SCAN+rVV10, VASP also relaxed the states that are stable or nearly so in a larger supercell, of 114 atoms whose images lie 15.4 Å apart, and corrected them likewise. That changed their energies by −0.01 eV at +1, −0.01 eV at 0, 0.00 eV at 0 with the electron trapped and −0.04 eV at −1. In that cell they and the perfect crystal were last relaxed with four k-points in place of one, which by itself changed their energies by up to 0.02 eV, except that a state with a trapped or a widely spread carrier kept one, and takes that change from a state without it. The results include those changes, while the structures and the relaxation that follows a capture are the first cell's. Any other charge takes the change of the nearest one that was repeated without a trapped carrier.", "No negative state was found to be stable in the gap (though the crossing (0/−1) lies only 0.03 eV inside the conduction band).", "At a charge of +1, it has 3 Mo at 2.58 Å, where Te had 3 Mo at 2.72 Å. At a charge of 0, with one unpaired electron and 67% of the atoms' spin on two Mo, it has 3 Mo at 2.61 to 2.66 Å, where Te had 3 Mo at 2.72 Å.", "The atoms then move, by 2.1 amu^½ Å in mass-weighted distance, and give 0.12 eV to phonons, so the emission peaks at 0.91 eV. By the forces that set off that motion, the phonons' mean energy is 22 meV, and so the Huang–Rhys factor is 5.4. That makes the band 0.12 eV wide at half its height in the cold, and 0.19 eV at 300 K. The two states' parabolas cross 1.8 eV up, which is the classical barrier to capture without light. Any error in HSE06's gap passes into these energies. Stiff modes rule the phonons' mean energy, so the Huang–Rhys factor is a lower bound. In our tests of an earlier version of this method in GaN, emission peaks were 0.15 to 0.9 eV too low, or 4 to 26% of its gap.", "Br₂ is taken as no richer than at 1000 K and 1 bar, and all else is at 0 K.", "The chemical potentials rest on energies at 0 K in r²SCAN+rVV10, by our DFT code, of the elements, the host and any competing phases, each relaxed within its symmetry and searched for lower magnetic states in small cells. Those phases were picked from lists of known and predicted crystals by earlier calculations and learned potentials' estimates, so one may have been missed. Unmeasured cells that seem to be only the host with a little of the guest weren't counted."], "on HSE06": ["Our DFT code then relaxed the perfect cell and four of the defect's structures in HSE06, on the same lattice but without dispersion forces. The perfect cell's atoms moved by up to 0.02 Å, which gained 0.13 eV, and the defect's structures were given the same moves beforehand. The valence-band top and the gap of 1.21 eV are HSE06's by our DFT code for the crystal's own cell, whose atoms were relaxed likewise, but on a k-mesh and with its symmetry kept. That widened the gap by 0.02 eV.", "At each structure's end our DFT code searched for a lower electronic state, with the net spin free. The atoms were held in that search, so it can miss a state that is lower only once they have moved. For the states that count it found none more than 0.03 eV lower.", "With r²SCAN+rVV10, VASP also relaxed the states that are stable or nearly so in a larger supercell, of 114 atoms whose images lie 15.4 Å apart, and corrected them likewise. That changed their energies by −0.01 eV at +1, −0.01 eV at 0 and −0.04 eV at −1. In that cell they and the perfect crystal were last relaxed with four k-points in place of one, which by itself changed their energies by up to 0.02 eV, except that a state with a trapped or a widely spread carrier kept one, and takes that change from a state without it. HSE06 wasn't run in that cell, and its energies at those charges are given the same changes. Any other charge takes the change of the nearest one that was repeated without a trapped carrier. Where its own electron is spread and not trapped, that state takes the change of the one without it.", "As the Fermi level rises through the gap, the defect's charge goes from +1 to 0, then −1. (+1/0) lies 0.82 eV above the valence-band top and 0.39 eV below the conduction-band bottom. (0/−1) lies 1.01 eV above the valence-band top and 0.20 eV below the conduction-band bottom.", "At a charge of +1, it has 3 Mo at 2.57 Å, where Te had 3 Mo at 2.71 Å. At a charge of 0, with one unpaired electron and 75% of the atoms' spin on three Mo, it has 3 Mo at 2.59 to 2.65 Å, where Te had 3 Mo at 2.71 Å. At a charge of −1, with two unpaired electrons and 71% of the atoms' spin on three Mo, it has 3 Mo at 2.66 to 2.69 Å, where Te had 3 Mo at 2.71 Å.", "The defect's own relaxation in HSE06 gained 0.00 eV at +1, 0.02 eV at 0 and 0.10 eV at −1.", "At a charge of 0 the defect can capture a hole from the valence-band top, which frees 0.82 eV. The atoms then move, by 2.6 amu^½ Å in mass-weighted distance, and give 0.18 eV to phonons, so the emission peaks at 0.64 eV. By the forces that set off that motion, the phonons' mean energy is 21 meV, and so the Huang–Rhys factor is 8.5. That makes the band 0.15 eV wide at half its height in the cold, and 0.23 eV at 300 K. The two states' parabolas cross 0.56 eV up, which is the classical barrier to capture without light. Any error in HSE06's gap passes into these energies. Stiff modes rule the phonons' mean energy, so the Huang–Rhys factor is a lower bound. This hybrid's light, as it's calculated here, wasn't checked against measurement.", "The charge 0 is stable by only 0.10 eV, which is within this method's error, so it may not be stable at all."], "on DD-RSH-CAM": ["Our DFT code then relaxed the perfect cell and four of the defect's structures in DD-RSH-CAM, on the same lattice but without dispersion forces. The perfect cell's atoms moved by up to 0.02 Å, which gained 0.09 eV, and the defect's structures were given the same moves beforehand. The valence-band top and the gap of 1.14 eV are DD-RSH-CAM's by our DFT code for the crystal's own cell, whose atoms were relaxed likewise, but on a k-mesh and with its symmetry kept. That widened the gap by 0.01 eV. DD-RSH-CAM's share of exact exchange falls from 100% at short range to 6% at long range, which is the inverse of the crystal's electronic permittivity, and is half way between at 0.4 Å. Where a band edge is made of d levels whose shell isn't full, DD-RSH-CAM's gap can be far too wide: by 1 to 3 eV in the monoxides from MnO to NiO (Liu et al., 2020, J. Phys.: Condens. Matter 32, 015502). In our tests it is 0.7 eV too wide in TiO₂, whose shell is empty, and in LiCoO₂, whose cobalt has no moment, it is 6.5 eV where HSE06 gives 4.2.", "At each structure's end our DFT code searched for a lower electronic state, with the net spin free. The atoms were held in that search, so it can miss a state that is lower only once they have moved. For the states that count it found none more than 0.03 eV lower.", "With r²SCAN+rVV10, VASP also relaxed the states that are stable or nearly so in a larger supercell, of 114 atoms whose images lie 15.4 Å apart, and corrected them likewise. That changed their energies by −0.01 eV at +1, −0.01 eV at 0 and −0.04 eV at −1. In that cell they and the perfect crystal were last relaxed with four k-points in place of one, which by itself changed their energies by up to 0.02 eV, except that a state with a trapped or a widely spread carrier kept one, and takes that change from a state without it. DD-RSH-CAM wasn't run in that cell, and its energies at those charges are given the same changes. Any other charge takes the change of the nearest one that was repeated without a trapped carrier. Where its own electron is spread and not trapped, that state takes the change of the one without it.", "As the Fermi level rises through the gap, the defect's charge goes from +1 to 0, then −1. (+1/0) lies 0.75 eV above the valence-band top and 0.39 eV below the conduction-band bottom. (0/−1) lies 0.94 eV above the valence-band top and 0.20 eV below the conduction-band bottom.", "That puts (+1/0) 0.16 eV below HSE06's conduction-band bottom.", "At a charge of +1, it has 3 Mo at 2.57 Å, where Te had 3 Mo at 2.71 Å. At a charge of 0, with one unpaired electron and 67% of the atoms' spin on three Mo, it has 3 Mo at 2.59 to 2.64 Å, where Te had 3 Mo at 2.71 Å. At a charge of −1, with two unpaired electrons and 68% of the atoms' spin on three Mo, it has 3 Mo at 2.65 to 2.68 Å, where Te had 3 Mo at 2.71 Å.", "The defect's own relaxation in DD-RSH-CAM gained 0.00 eV at +1, 0.02 eV at 0 and 0.10 eV at −1.", "At a charge of 0 the defect can capture a hole from the valence-band top, which frees 0.75 eV. The atoms then move, by 2.5 amu^½ Å in mass-weighted distance, and give 0.17 eV to phonons, so the emission peaks at 0.57 eV. By the forces that set off that motion, the phonons' mean energy is 21 meV, and so the Huang–Rhys factor is 8.4. That makes the band 0.14 eV wide at half its height in the cold, and 0.23 eV at 300 K. The two states' parabolas cross 0.47 eV up, which is the classical barrier to capture without light. Any error in DD-RSH-CAM's gap passes into these energies. Stiff modes rule the phonons' mean energy, so the Huang–Rhys factor is a lower bound. This hybrid's light, as it's calculated here, wasn't checked against measurement.", "The charge 0 is stable by only 0.09 eV, which is within this method's error, so it may not be stable at all."]}, "run_times": ["HSE06 single point, with a search for lower states, in our DFT code, 2 runs (54 atoms): 179 to 388 s each on 8 vCPUs (AMD EPYC).", "HSE06 relaxation, with a search for lower states, in our DFT code, 5 runs (54 atoms): 198 to 3,255 s each on 8 vCPUs (AMD EPYC, Intel Xeon).", "HSE06 band edges of the host in our DFT code (6 atoms): 5 s on 16 vCPUs (AMD EPYC).", "HSE06 relaxation of the host's own cell in our DFT code (6 atoms): 12 s on 8 vCPUs (AMD EPYC).", "HSE06 band edges of the host in our DFT code (6 atoms): 23 s on 8 vCPUs (Intel Xeon).", "DD-RSH-CAM single point, with a search for lower states, in our DFT code, 2 runs (54 atoms): 184 to 519 s each on 8 vCPUs (AMD EPYC).", "DD-RSH-CAM relaxation, with a search for lower states, in our DFT code, 5 runs (54 atoms): 305 to 4,591 s each on 8 vCPUs (AMD EPYC, Intel Xeon).", "DD-RSH-CAM band edges of the host in our DFT code (6 atoms): 8 s on 16 vCPUs (AMD EPYC).", "DD-RSH-CAM relaxation of the host's own cell in our DFT code (6 atoms): 12 s on 8 vCPUs (AMD EPYC).", "DD-RSH-CAM band edges of the host in our DFT code (6 atoms): 22 s on 8 vCPUs (Intel Xeon).", "HSE06 single point of a reference in our DFT code, 2 runs (3 to 4 atoms): 9 to 22 s each on 8 vCPUs (AMD EPYC).", "r²SCAN+rVV10 single point, with a search for lower states, in our DFT code, 3 runs (54 atoms): 183 to 401 s each on 8 vCPUs (AMD EPYC, Intel Xeon).", "r²SCAN+rVV10 single point of a reference in our DFT code, 2 runs (3 to 4 atoms): 3 to 18 s each on 8 vCPUs (AMD EPYC, Intel Xeon).", "G₀W₀ of the host in our DFT code (6 atoms): 19 s on 16 vCPUs (AMD EPYC).", "G₀W₀ of a doped supercell in our DFT code (54 atoms): 90 s on 16 vCPUs (AMD EPYC)."]}